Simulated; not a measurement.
{"fragment": "HCOO", "formula": "CHO2", "face": "Cu(111)", "about": "Part of a network of reactions for the thermal atomic layer deposition of Cu on itself. The slab was cut from the crystal at rev-vdW-DF2's lattice (a = 3.608 Å), and is 6.2 Å thick, with its lowest 50% of atoms held. In rev-vdW-DF2's tests of this slab with Cl, CO and an adatom, a finer k-mesh than the energies' moved an energy of adsorption by up to 0.02 eV (1.4%), a wider cell (where the site was the same) by 0.03 eV (2.2%), and more held layers by 0.04 eV (3.0%), where the percentages are of those energies' mean size.", "method": "Plane-wave PAW DFT. rev-vdW-DF2 made the structures and vibrations, from starts that learned potentials proposed, and r²SCAN+rVV10, optB88-vdW and RPBE are single points on those structures. optB88-vdW is close kin to rev-vdW-DF2, so their agreement shows little, and RPBE has no dispersion, so it binds large fragments too weakly. A star marks what is adsorbed. Each fragment is alone in its cell on a clean face, where a film that grows is crowded and rough. Energies are electronic, with no zero-point energy unless they say so. The slab is Cu64, with its lowest 32 atoms held, in a cell of 0.90 nm² by 22.5 Å, with a dipole correction. Its k-mesh is 2×2 shifted for structures and 4×4 shifted for energies, which are extrapolated from a Gaussian smearing of 0.2 eV. Each energy had a search for lower electronic states. rev-vdW-DF2's also tested for a magnet, and the other methods have spin only where it found one. Free molecules and solids were relaxed in rev-vdW-DF2 too, in cells and meshes of their own, and each method has one cutoff for them and the slab. Atoms count as bonded within 1.22 times the sum of their covalent radii plus 0.1 Å, and hollows of different stacking aren't told apart. Wavenumbers are with the slab held still, so by the reduced mass the stretch of a bond to one of its atoms is too low, by up to about half where that atom is much the lighter.", "search": "The learned potential PET-MAD relaxed 112 starts, which were made by docking it at random sites. It then tried 64 changes to the lowest. Another learned potential relaxed 144 more starts. DFT relaxed 2 of the proposed structures.", "known_errors": ["Against 9 binding energies of H, O and small molecules on Ru, Rh and Ir, derived from measurements, the mean absolute error was 0.33 eV (29% of the mean size) in rev-vdW-DF2, 0.49 (43%) in r²SCAN+rVV10, 0.33 (29%) in optB88-vdW and 0.29 (25%) in RPBE. In rev-vdW-DF2, all of them were too strong. RPBE's error is mostly that of NH₃ and two alkanes, which it binds too weakly or not at all. In rev-vdW-DF2, 7 differences between them of over 0.2 eV (0.61 on average) were 25% off, and 100% had the right sign. So rev-vdW-DF2 missed our pass mark (0.2 eV and 25%, with differences under 50% off and 85% right in sign). Trends between faces are barely tested. No measured case had a halogen, a precursor or a large ligand, or was on Mo or a compound.", "A random 75 early fragments were searched again, about three times as hard and from another seed. In rev-vdW-DF2 that found a state over 0.1 eV lower (3% of a mean formation energy) in 6 of them, by at most 0.8 eV. The larger ones among them had had about 50 to 65 starts on PET-MAD, where later ones have 112."], "formation_energy_eV": {"reaction": "2 H2O(g) + CH4(g) → HCOO* + 3.5 H2(g)", "rev-vdW-DF2": 1.38, "r²SCAN+rVV10": 1.38, "optB88-vdW": 1.22, "RPBE": 2.17, "range": "0.95 eV, 62% of their mean size (0.16 eV without RPBE)", "signs": "agree"}, "in_rev-vdW-DF2": {"bonded": "O to 1 Cu (×2)", "bonds_to_the_slab_Å": {"O1–Cu(s)": [2.0], "O4–Cu(s)": [2.0]}, "own_bonds_Å": {"O1–C2": 1.26, "C2–H3": 1.11, "C2–O4": 1.26}, "bader_charge_e": -0.63, "bader_charges_e": {"O1": -1.14, "C2": 1.59, "H3": 0.07, "O4": -1.14}, "work_function_eV": {"clean": 5.02, "with_it": 4.88}, "d_band_centre_of_the_bonded_atoms_when_clean_eV": -2.44, "largest_move_of_a_slab_atom_Å": 0.1, "wavenumbers_cm-1": "60 84 99 286 292 298 745 980 1307 1317 1506 2919", "structure_Å": "O1 0.00 0.00 2.09; C2 -0.59 0.97 2.64; H3 -0.60 0.97 3.75; O4 -1.17 1.95 2.09; Cu(s) 0.08 -0.15 0.10; Cu(s) -1.22 2.10 0.10"}, "run_times": ["a search for a fragment's poses with the learned potential PET-MAD (68 atoms): 289 s on 16 vCPUs (Intel Xeon).", "relaxations with a learned potential, and not DFT (68 atoms): 16 s on one shared H100.", "rev-vdW-DF2 relaxation of a slab, 3 runs (64 to 68 atoms): 33 to 105 s each on 16 vCPUs (AMD EPYC, Intel Xeon).", "rev-vdW-DF2 single point on a slab, with a search for lower electronic states, 3 runs (64 to 68 atoms): 61 to 554 s each on 16 vCPUs (AMD EPYC, Intel Xeon).", "r²SCAN+rVV10 single point on a slab, with a search for lower electronic states, 2 runs (64 to 68 atoms): 156 to 196 s each on 16 vCPUs (AMD EPYC).", "optB88-vdW single point on a slab, with a search for lower electronic states, 2 runs (64 to 68 atoms): 51 to 286 s each on 16 vCPUs (AMD EPYC, Intel Xeon).", "RPBE single point on a slab, with a search for lower electronic states, 2 runs (64 to 68 atoms): 42 to 70 s each on 16 vCPUs (AMD EPYC, Intel Xeon).", "rev-vdW-DF2 force constants of an adsorbate by finite differences in the DFT code (68 atoms): 287 s on 16 vCPUs (AMD EPYC)."]}